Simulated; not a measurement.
{"formula": "Cr3FeAl2", "space_group": "P4mm", "property": "relaxed structure and formation energy", "method": {"name": "r²SCAN", "program": "our DFT code", "known_error": "On magnetic metals in our tests, it missed measured formation enthalpies by 0.08 eV per atom and volumes by 2% on average. Its competing phases and elements may have used any of our builds. Put on one zero, their energies agreed within 0.13 meV per atom in nine of ten, but about one magnetic run in fifty ended in another state."}, "notes": ["A learned potential took the relaxation's first steps, and DFT finished it. No distortion of lower symmetry was looked for, except any that an order of spins or orbitals brings, so the crystal may be unstable against one.", "The hull is built from a list of measured and predicted phases of these elements, in the same method. Most of those were relaxed by a learned potential and then loosely by DFT, which in a few left the potential's cell as it was.", "In our tests the cohesive energies of 22 transition metals missed by 0.4 eV per atom on average, and a compound carries its elements' errors in proportion.", "The states at the Fermi level are averaged over about 0.1 eV.", "A label such as Cr1 counts that element's sites, in the structure's order.", "The formation energy is relative to antiferromagnetic bcc Cr, ferromagnetic bcc Fe and fcc Al.", "Our list of phases has no other structure of this formula, so none was compared.", "r²SCAN puts the magnetic metals Cr, Fe and Co too low in energy beside many of their compounds, so one that has been made can seem unstable, most of all where that element is among its competing phases. In our tests, the formation energies of CoSb, Co₂P, Zr₂Co, HfCo₂, FeGe, FeSi and Cr₃Si lay about 0.1 to 0.2 eV per atom above measured ones, but those of Pt's alloys with Cr or Fe (CrPt₃, FePt, FePt₃ and Fe₃Pt) lay about as far below.", "r²SCAN can give a metal moments that are too large, or that the real one lacks, and can choose the wrong order.", "r²SCAN's large moments on Cr made several metals' volumes over 5% too large in our tests."], "structure": {"cell": {"a": 2.996, "c": 8.773}, "sites": [["Cr", "1a", 0, 0, 0], ["Cr", "1a", 0, 0, 0.3492], ["Cr", "1b", 0.5, 0.5, 0.4943], ["Fe", "1b", 0.5, 0.5, 0.8504], ["Al", "1a", 0, 0, 0.6849], ["Al", "1b", 0.5, 0.5, 0.1675]], "relaxed_in": "r²SCAN", "before_relaxation": {"source": "a guess, made by putting other elements into another crystal's structure, and relaxing or resizing it with learned potentials", "space_group": "P4mm", "cell": {"a": 3.009, "c": 8.768}, "sites": [["Cr", "1a", 0, 0, 0], ["Cr", "1a", 0, 0, 0.3537], ["Cr", "1b", 0.5, 0.5, 0.5033], ["Fe", "1b", 0.5, 0.5, 0.8521], ["Al", "1a", 0, 0, 0.6916], ["Al", "1b", 0.5, 0.5, 0.1682]]}}, "values": {"formation_energy_eV_per_atom": -0.051, "energy_above_hull_meV_per_atom": 130, "cohesive_energy_eV_per_atom": 3.77, "band_gap_eV": 0.0, "states_at_fermi_level_per_eV_per_atom": 0.4, "unenhanced_sommerfeld_coefficient_mJ_per_K2_per_mol_of_atoms": 0.95, "density_g_per_cm3": 5.61, "volume_Å3_per_atom": 13.12, "magnetic_order": "ferrimagnetic", "kind_of_order_is_decided_in_this_method": true, "net_moment_μB_per_formula_unit": 1.74, "dimensions_of_bonding": 3, "is_polar": true, "nearest_neighbours_Å": {"Cr–Cr": 2.47, "Cr–Fe": 2.49, "Fe–Al": 2.57, "Cr–Al": 2.58}, "neighbours": {"Cr1": "4 Fe at 2.49 Å, 5 Al (4 at 2.58 and 1 at 2.76 Å) and 5 Cr (4 at 3.00 and 1 at 3.06 Å)", "Cr2": "9 Cr (4 at 2.47, 4 at 3.00 and 1 at 3.06 Å) and 5 Al (4 at 2.65 and 1 at 2.94 Å)", "Cr3": "8 Cr (4 at 2.47 and 4 at 3.00 Å) and 5 Al (4 at 2.70 and 1 at 2.87 Å)", "Fe": "4 Cr at 2.49 Å and 5 Al (4 at 2.57 and 1 at 2.78 Å)", "Al1": "4 Fe at 2.57 Å, 6 Cr (4 at 2.70, 1 at 2.76 and 1 at 2.94 Å) and 4 Al at 3.00 Å", "Al2": "9 Cr (4 at 2.58, 4 at 2.65 and 1 at 2.87 Å), 1 Fe at 2.78 Å and 4 Al at 3.00 Å"}, "shortest_distances_of_other_pairs_Å": {"Fe–Fe": 3.0}, "lowest_mixture_of_other_formulas": [{"formula": "Cr4Al", "space_group": "I4/m", "share_of_atoms": 0.417, "formation_energy_eV_per_atom": -0.113, "structure_is_from": "Alexandria"}, {"formula": "CrAl", "space_group": "Pm-3m", "share_of_atoms": 0.333, "formation_energy_eV_per_atom": -0.232, "structure_is_by_analogy": true}, {"formula": "Fe2Al", "space_group": "P-3m1", "share_of_atoms": 0.25, "formation_energy_eV_per_atom": -0.227, "structure_is_from": "Alexandria"}], "energy_above_that_mixture_meV_per_atom": 130}, "repeats": [{"of": "relaxation and ground state", "report": ["VASP relaxed Cr₃FeAl₂ again in r²SCAN, from our DFT code's structure but with its own starting spins, with VASP's own PAW files and energies of the elements. Our DFT code's values are in brackets.", "It has space group P4mm, with a = 2.996 Å (2.996 Å), c = 8.766 Å (8.773 Å), and no atom shifted by more than 0.002 Å within the cell.", "Formation energy: −0.052 eV per atom (−0.051).", "Volume: 13.11 Å³ per atom (13.12).", "Gap: 0.00 eV (0.00).", "Net moment: 1.74 μB per formula unit (1.74).", "Largest site moment: 2.76 μB (2.75).", "Magnetism: ferrimagnetic, with a net moment of 1.74 μB per formula unit (μ₀M = 0.258 T). Spins are opposed in all of the Cr2–Cr3 pairs at 2.47 Å and in all of the Cr1–Fe pairs at 2.49 Å. The moments within atomic spheres, whose radii are about 0.4 of each atom's shortest bond and so grow with it, are Cr1 −1.00, Cr2 −2.40, Cr3 2.54, Fe 2.76, Al1 −0.07, Al2 0.03 μB.", "This is the lowest state found from 48 collinear starts (one more did not converge). On one structure close to the final one, rougher runs with fewer k-points give the states these energies in meV per Cr or Fe atom, by the share of pairs that are opposed: this order (all of Cr2–Cr3 at 2.47 Å, all of Cr1–Fe at 2.49 Å, none of Cr1–Cr2 at 3.06 Å and none of Cr3–Fe at 3.12 Å), −242; all of Cr2–Cr3 at 2.47 Å, none of Cr1–Fe at 2.49 Å, none of Cr1–Cr2 at 3.06 Å and all of Cr3–Fe at 3.12 Å (0.5 μB on Fe), −201; all of Cr2–Cr3 at 2.47 Å, none of Cr1–Fe at 2.49 Å, none of Cr1–Cr2 at 3.06 Å and none of Cr3–Fe at 3.12 Å, −199; parallel (0.2 to 1.3 μB on Cr and 1.9 μB on Fe), 0. With each relaxed and with the full k-points, this state lies 152 meV per Cr or Fe atom below parallel spins. The list leaves out further states, from −176 up."], "run_times": {"this_calculation": ["The learned potential PET-OMat, finite-difference Hessian to precondition DFT's relaxation, 12 runs: from 6 s to 13 s (both of those: 6 atoms) on 4 vCPUs, summing to 1.9 min."]}}], "notes_on_the_results": {"notes": ["The relaxed crystal is itself among the listed phases, one built by analogy with a form of Cr₃MnAl₂."]}, "run_times": {"relaxation_and_ground_state": ["The learned potential PET-OMat, first guess at the structure, which DFT may not use (6 atoms): 11 s on 4 vCPUs (AMD EPYC).", "Our DFT code, r²SCAN single point, 3 runs (6 atoms, spin-polarised): from 87 s (128 k-points) to 3.2 min (400 k-points, light settings) on 4 vCPUs (AMD EPYC), summing to 7.0 min.", "Our DFT code, r²SCAN relaxation, 3 runs (6 atoms): from 17 s (486 k-points, 7 steps) to 50 s (486 k-points, spin-polarised, 7 steps) on 4 vCPUs (AMD EPYC), summing to 1.8 min.", "Our DFT code, r²SCAN relaxation, 6 runs (spin-polarised): from 11 s (6 atoms, 486 k-points, 7 steps) to 52 s (12 atoms, 280 k-points, 12 steps) on 16 vCPUs (AMD EPYC), summing to 2.8 min.", "Our DFT code, r²SCAN single point, 35 runs: from 8 s (6 atoms, 392 k-points, light settings) to 65 s (12 atoms, 196 k-points, spin-polarised, light settings) on 4 vCPUs (AMD EPYC), summing to 15 min.", "Our DFT code, r²SCAN single point, 8 runs (12 atoms, spin-polarised, light settings): from 9 s to 38 s (both of those: 200 k-points) on 16 vCPUs (AMD EPYC), summing to 2.3 min.", "Our DFT code, r²SCAN single point with band energies (6 atoms, 1,152 k-points, bands at 247 k-points, spin-polarised): 19 s on 16 vCPUs (AMD EPYC).", "Together these used 3.0 vCPU-hours."]}}